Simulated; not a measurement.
{"formula": "PbBrF", "space_group": "P4/nmm", "property": "the elastic constants, and the bulk, shear and Young's moduli", "method": {"name": "small strains, starting from the crystal as relaxed in vdW-DF-cx", "program": "VASP 6.6.1", "run_in": "vdW-DF-cx", "as_run": ["VASP strained the relaxed crystal, in vdW-DF-cx."], "by_quantity": ["bulk modulus: vdW-DF-cx, Hill's mean"], "in_general": "The cell is strained slightly along each independent direction, its atoms are relaxed, and the elastic constants are read from the stresses, in the ground state's own method and magnetic order. The moduli are Hill's means for a dense polycrystal at 0 K. They say how a perfect crystal gives at first, and nothing of when it yields or breaks. Our DFT code, VASP or ABINIT gives the forces and stresses, and our own scripts fit the constants to them. Outside our DFT code they also relax the atoms, and they correct VASP's stress for its cutoff."}, "notes": ["VASP strained the relaxed crystal, in vdW-DF-cx."], "values": {"bulk_modulus_in_GPa": 48, "shear_modulus_in_GPa": 20, "Young's_modulus_in_GPa": 52}, "structure": {"origin_choice": 2, "cell": {"a": 4.167, "c": 7.543}, "sites": [["Pb", "2c", 0.25, 0.25, 0.1948], ["Br", "2c", 0.25, 0.25, 0.6468], ["F", "2a", 0.75, 0.25, 0]], "relaxed_in": "vdW-DF-cx", "starting_structure": "a measured one from the Crystallography Open Database"}, "notes_on_the_results": {"notes": ["Elastic constants in GPa (atoms relaxed under strains of about 1%, x along a and y in the plane of a and b): C₁₁ = 78.9, C₁₂ = 43.0, C₁₃ = 39.3, C₃₃ = 50.6, C₄₄ = 21.9, C₆₆ = 32.3.", "A polycrystal, by Hill's mean: bulk modulus 48.5 GPa, shear modulus 19.6 GPa, Young's modulus 51.7 GPa, Poisson's ratio 0.32."]}, "run_times": {"this_calculation": ["The learned potential PET-OMat, finite-difference Hessian to precondition DFT's relaxation, 5 runs (6 atoms): 10 to 13 s each on 4 vCPUs (AMD EPYC), summing to 58 s.", "VASP, vdW-DF-cx relaxation in a fixed cell for the elastic constants, 5 runs (6 atoms, 150 k-points): from 49 s (2 steps) to 1.8 min (3 steps) on 16 vCPUs, summing to 6.7 min.", "Together these used 1.9 vCPU-hours."]}}